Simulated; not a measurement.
{"film": "CoSi2", "face": "CoSi₂(110)", "precursor": "Co(iPr-amd)2", "co_reactants": ["SiH3Cl"], "abbreviations": {"HiPr-amd": "N,N'-diisopropylacetamidine, C8H18N2", "iPr-amd": "N,N'-diisopropylacetamidinate, C8H17N2"}, "about": "A calculated cycle of thermal atomic layer deposition (ALD), in growth on one face of the film itself, so it says nothing of nucleation on another material. Its values are calculated, and use a measurement only where they say so. The precursor and the process may never have been tried, and volatility wasn't calculated. * marks an adsorbed species, (g) a gas and (s) a solid. Formulas show which atoms are joined, and no multiple bonds.", "caveat": "In rev-vdW-DF2's tests of this slab with Cl, CO and an adatom, a finer k-mesh than the energies' moved an energy of adsorption by up to 0.03 eV (1.8%), a wider cell (where the site was the same) by 0.02 eV (1.3%), and more held layers by 0.03 eV (1.8%), where the percentages are of those energies' mean size.", "series": ["Thermal ALD on CoSi₂(110) with SiH3Cl, in which the metal's precursor changes", "Thermal ALD on CoSi₂(110) from Co(iPr-amd)2, in which the co-reactant changes", "Thermal ALD from Co(iPr-amd)2 and SiH3Cl, in which the film or its face changes"], "conditions": "Co(iPr-amd)2 at 10 Pa for 2 s, then SiH3Cl at 100 Pa for 10 s, each followed by 5 s in vacuum.", "method": {"slab": "The slab was cut from the crystal at rev-vdW-DF2's lattice (a = 5.349 Å), and is 7.6 Å thick, with its lowest 60% of atoms held and Co and Si outermost. In rev-vdW-DF2 its surface energy is 16% above that of the lowest face that was tried, (111), at chemical potentials midway between those of the film's equilibria with its two neighbouring solids.", "dft": "Plane-wave PAW DFT in our DFT code. Each adsorbed fragment and each step was calculated alone on a slab about 11 to 14 Å wide. Learned potentials proposed poses and paths, and rev-vdW-DF2 gave the structures and the adsorbates' harmonic vibrations. r²SCAN+rVV10, optB88-vdW and RPBE are single points on those. optB88-vdW is close kin to rev-vdW-DF2, so their agreement shows little. RPBE has no dispersion, and can leave a molecule unbound on those structures, which acts as a false barrier to its landing, so its kinetics means little for bulky precursors.", "network": "The steps were listed by rule: the loss of each ligand, the scissions of small fragments, chosen transfers of H and of ligands, and the ways to volatile products. A step outside that list may be faster. A metal complex or silane that any of our cycles doses is taken only in the pose in which it lands, even where a step makes it on the face. Some have a form that is lower by 0.2 to about 2 eV, so such a step can be far too slow. A larger ligand breaks down only by the one or two routes that a rough search with the learned potential PET-MAD found easiest, and takes H in one order. That choice matters: for one Ru precursor, adding other cycles' carbon fragments cut the growth 7 to 600 times, and the precursor's own deposition thousands of times.", "rates": "Harmonic transition-state theory, on the adsorbates' own modes less a saddle's lowest, with those under 50 cm⁻¹ raised to that, and ideal gases with their full entropy. There's no tunnelling, and equivalent paths count once. Diffusion and a molecule's landing in its adsorbed state are assumed to have no barrier. An atom joins or leaves a solid, with no barrier, as a bare adatom. On a flat face a lone one usually lies well above the solid, so the last ligand may leave more easily at a real step or island. A metal atom can also do so with one of the face's O, as at a kink, and in a further run with one halogen. Either can give etching, which may or may not be real. Where DFT's layers of a compound film's own elements, or of Al or Zn, gather into islands, atoms also pass straight between those and the solids, which can speed etching as well as growth, though a step's values are a lone adatom's. Other atoms first have to leave theirs.", "simulation": "Our own mean-field rate equations, with 15 sites a nm² and nothing fitted to measurements, ran from the clean face for up to 100 cycles. Residues can go on building up for thousands, so even a growth that isn't marked as still changing may later fall, or stop. By-products never return, one with a metal, Si or B but no C or H leaves no faster than its vapour pressure in that functional allows (where it isn't also a reactant, and the calculated solids and 100 Pa of O2 can make it up; RPBE's is often many powers of ten above the others', and can give false etching), and the face keeps its structure. In a cycle, residues stay on top and block the face, and a solid that their chemical potentials favour is only noted. The precursor was also run by itself, on the steps that all its cycles on this face share, and once more with its metal's carbides, nitrides, oxides and phosphides free to grow and one atomic layer of the film within reach. Any carbon of its own can also become graphite, with no barrier, in a third such run, and in no other. In those three its own O, and its N except on a nitride, are crowded as its other fragments are. No other solid has a surface of its own, so the model can miss the growth of an oxide that ends a real window. The cycles ended sooner only where they repeated exactly, or were very slow to integrate. Any others are marked as still changing if their deposit varied by over 5% plus 0.005 atoms a nm² in the last 30, unless they swing. A swing's mean can depend on the time steps. The metal and each calculated compound of the film's two elements can grow, with no barrier to nucleation or to mixing, though a bare metal atom reaches a compound only through its pure solid, and one atomic layer of the earlier film can react in each cycle, or in the whole of a reactant's run by itself. Many windows rest on that depth. Si or B that nothing takes up stays adsorbed, so its dose limits itself by assumption. Bare foreign adatoms that are under 1e-20 a site name no solid, unless the face also holds islands of them, or bare carbon chains.", "crowding": "A fragment's binding weakens as in DFT's layers of it, or of one with the same two or more atoms other than H, and steeply beyond the densest, which a small cell can make too sharp for a large ligand. Any other, and NH3, is raised by the layer's spreading pressure times its van der Waals footprint, and if it's volatile by at most its binding. Any attraction in DFT's layers is left out, unless single atoms gather into islands. A gas with a calculated vapour pressure counts as volatile above 1e-4 Pa, a sharp switch that can itself start or stop the growth. Only this cycle's own layers lend their curves, so another cycle on this face may crowd the same fragment differently. A molecule that may lie on top of the layer takes almost no room, so one that evaporates slowly can pile up past a layer. A metal complex's saddle is raised as its reactants are, and any other by the mean of its two sides. There are no hydrogen bonds between unlike species, so NH3 and H2O are hindered too much. In 5678 of our rev-vdW-DF2 calculations of a fragment or a saddle in a layer of another, made after this rule was chosen, the mean rise was 0.52 eV, and 0.80 eV by this rule, whose mean error was 0.50 eV (77% of the rises' mean size). 40% of those layers were of O, CO, Cl or F, and 75% on pure metals. A full layer can jam, since a step's products need their whole size in it, which can give a false lack of growth. Growth can be very sensitive to those sizes: making one residue 7% smaller cut one cycle's a hundredfold, and giving fragments that differ only in H their own sizes, in place of one, moved some onsets by over 200 K, in several functionals alike. The model also assumes that H crowds only H, that bare metal atoms crowd only each other, that a co-reactant's own O, N, halogen, Si, B, Al or Zn species crowd only each other (but for O beside a halide or oxide precursor), and that all the rest crowd each other. In DFT's layers those groups do crowd each other. The assumption stands in for a real layer's defects and for reactions on top of it, so the groups' amounts can add up to more than a real face holds. One further run has a single group. Where a layer was calculated in two cells, and its lone fragment binds more strongly in the wider one than in the narrower, that gain is left out, as is any smaller repulsion."}, "checks_against_measurements": ["This model missed our pass mark against published processes (70% of each outcome right, and temperatures within 50 K, better than guessing their median and 75% in order). So did an earlier version, whose cases guided its changes. It ran at its own doses, on flat faces, and is fitted to no case, but wasn't built blind to any. Growth counted, self-limited or not, at any temperature that the paper tried, unless one foreign solid stayed favoured. The figures are rev-vdW-DF2's. Its new cases are too few for a pass. Of 6 processes that grew the metal, it grew it in 3, but all of those are just old cases with one more dose. In 6 that grew an oxide or a nitride, it grew no metal, but nothing else either. For 7 precursors, its temperatures of decomposition were a mean 219 K from the published ones (42% of the absolute temperature; +162 K with its sign), or 120 K (23%; +40 K) if their carbon can become graphite, against 85 K for guessing their median. Many of the published ones are only upper bounds, and one is disputed. On the old cases, which are no test of the changes, it grew the metal in 19 of the 24 that did (RPBE in 4, and rev-vdW-DF2 in 2 if every adsorbate crowds every other), and wrongly in 3 of the 11 that didn't. It was off by 78 K (16%; +58 K) in 18 lowest reported temperatures of growth, against 47 K for guessing, and by 267 K (50%; +255 K) in 8 of decomposition, or 126 K (24%; +37 K) with graphite, against 86 K. Temperatures outside 50 to 650 °C count as those ends, and without graphite 9 of the 15 precursors didn't decompose below 650 °C. Most of the processes that grew the metal burn the ligands of Ru, Rh or Ir, and none confirms the model's growth from a chloride, or of a silicide or an aluminide.", "The model also missed our pass mark on published processes for Co, Cu, Ni, Pt, W and four nitrides, with no silicide or aluminide among them. They were listed beforehand, but the model was then changed after runs on closely related cycles, and a few weren't calculated. In rev-vdW-DF2 it grew the metal in 13 of 15 that did (7 if every adsorbate crowds every other, and 4 in RPBE), though two of those were only a Cu precursor's own decomposition. The count stayed at 13 until more of nitrogen's steps were added, which made it 14, but that came after these results had been seen, so the gain is no test. It grew the metal in just 2 of 12 more that had been set aside as poorer tests. It grew a conducting nitride in 2 of 10 that did, and only from 450 °C. Of 28 that gave an oxide, another nitride or nothing, it wrongly grew the conductor in 11 (4 with that crowding), and nothing in 14. With O₂ or O₃ as the only co-reactant, all 12 processes of Co, Cu, Ni and W really gave oxides, but it gave the metal in 7. It was off by a mean 122 K (23% of the absolute temperature; +89 K with its sign) in 11 lowest reported temperatures of growth, most of all on the nitrides, against 79 K for guessing their median. In 11 temperatures of decomposition, many only bounds and none on Cu or Ni, it was off by 264 K (51%; +264 K), or 135 K (26%; +84 K) with graphite, against 66 K. Those figures count as 650 °C the 2 that didn't grow below that, and the 7 that didn't decompose (1 with graphite).", "Against the tabulated enthalpies of 26 whole reactions of 12 precursors (halides, carbonyls and RuO₄), for each molecule of precursor, the mean absolute error was 1.57 eV (47% of the mean size) in rev-vdW-DF2, 1.59 (47%) in r²SCAN+rVV10, 1.94 (57%) in optB88-vdW and 1.76 (52%) in RPBE. Every one was too far uphill in every method, so the methods' spread doesn't show this error. VASP repeated three of them in all but RPBE, and was a further 0.05 to 0.36 eV uphill (2% to 13% of the error). In rev-vdW-DF2, 93 differences between them of over 0.3 eV (5.1 on average) were 15% off, and 95% had the right sign. So rev-vdW-DF2 missed our pass mark (0.5 eV and 15%). For 3 that burn two precursors' ligands, the mean absolute error was 5.53 eV (8.9% of the mean size) in rev-vdW-DF2, 4.46 (7.1%) in r²SCAN+rVV10, 5.67 (9.1%) in optB88-vdW and 4.88 (7.8%) in RPBE. So rev-vdW-DF2 missed our pass mark (the same).", "Against 15 barriers of small molecules on Ru, Rh, Ir and NiAl, derived from measurements (three are those of functionals that match molecular beams, one of them RPBE), the mean absolute error was 0.41 eV (46% of the mean size) in rev-vdW-DF2, 0.50 (55%) in r²SCAN+rVV10, 0.35 (39%) in optB88-vdW and 0.16 (18%) in RPBE. On average rev-vdW-DF2 put the 7 from the gas 0.56 eV (77%) too low, the 5 splittings on the surface 0.29 eV (31%) too low and the 3 recombinations 0.28 eV (22%) too high. In rev-vdW-DF2, 29 differences between them of over 0.2 eV (0.87 on average) were 58% off, and 86% had the right sign. So rev-vdW-DF2 missed our pass mark (0.2 eV and 25%, with differences under 50% off and 85% right in sign). RPBE met it. Trends between faces are barely tested. No measured case had a halogen, a precursor or a large ligand, or was on Mo or a silicide.", "Against 9 binding energies of H, O and small molecules on Ru, Rh and Ir, derived from measurements, the mean absolute error was 0.33 eV (29% of the mean size) in rev-vdW-DF2, 0.49 (43%) in r²SCAN+rVV10, 0.33 (29%) in optB88-vdW and 0.29 (25%) in RPBE. In rev-vdW-DF2, all of them were too strong. RPBE's error is mostly that of NH₃ and two alkanes, which it binds too weakly or not at all. In rev-vdW-DF2, 7 differences between them of over 0.2 eV (0.61 on average) were 25% off, and 100% had the right sign. So rev-vdW-DF2 missed our pass mark (0.2 eV and 25%, with differences under 50% off and 85% right in sign). Trends between faces are barely tested. No measured case had a halogen, a precursor or a large ligand, or was on Mo or a compound."], "this_network": {"fragments": 101, "steps": {"with a saddle": 135, "with no saddle on their lowest proposed path": 4, "with an estimated top": 2, "dropped, since a fragment of theirs falls apart by itself": 2}, "layers": 18}, "how_steps_are_given": "Each functional's list is the reaction energy and the barrier (electronic, in eV), and log10 of the rate constant per second at 200, 300 and 400 °C. All are for the bare face, and count from reactants that lie apart, so crowding changes them. A rate is the constant times each reactant's coverage, and a landing's is for one site at its dose's pressure. The bonds and the prefactor are rev-vdW-DF2's, and the prefactor goes with the electronic barrier at 300 °C. The lists of fastest steps rank only scissions, chosen transfers and desorption, and not additions or most other reverse steps, which may be faster.", "cycle": {"simulation": "rev-vdW-DF2's at 400 °C", "outcome": "no growth of CoSi2, with solid SiC favoured", "route": "A closed route for one unit of film, which doesn't run at any useful rate. It's pieced together from the commonest steps in any of that simulation's cycles, with a preference for taking up a co-reactant and for ordinary by-products.", "net": {"reaction": "Co(iPr-amd)2(g) + 4 SiH3Cl(g) → CoSi2(s) + 2 HiPr-amd(g) + 2 SiCl2(g) + 5 H2(g)", "electronic energy, and free energy at 200, 300 and 400 °C with each gas at 1 bar, in eV": {"rev-vdW-DF2": [-1.04, -3.6, -4.11, -4.63], "r²SCAN+rVV10": [0.34, -2.22, -2.73, -3.24], "optB88-vdW": [-0.45, -3.01, -3.52, -4.03], "RPBE": [-0.63, -3.19, -3.7, -4.21]}, "agreement": "The functionals agree on the sign at 300 °C, where they differ by up to 1.38 eV, or 39% of its mean size.", "by_other_methods": {"about": "Enthalpy at 298 K, partly from measurement. The gases and the solid's free atoms are in each method, in Gaussians, with rev-vdW-DF2's vibrations. The atoms condense by their elements' measured enthalpies of sublimation (CRC Handbook, 2000), and a compound forms from its elements in rev-vdW-DF2. It has no spin–orbit coupling, whose lowering of a heavy atom would put deposition further downhill. No rate or simulation uses it. Against the tabulated enthalpies of 12 reductions of gaseous halides and oxides by H₂, the mean absolute error was 0.46 eV (20% of the mean size) in ωB97M-V, 0.55 (23%) in ωB97M(2) and 0.35 (15%) in CCSD(T). So ωB97M-V missed our pass mark (0.5 eV and 15%). On the 26 reactions by which the slabs' methods were checked, the mean absolute error was 0.72 eV (21% of the mean size) in ωB97M-V, 0.85 (25%) in ωB97M(2) and 0.32 (9.4%) in CCSD(T). On the 3 that burn ligands, the mean absolute error was 1.68 eV (2.7% of the mean size) in ωB97M-V, 1.68 (2.7%) in ωB97M(2) and 0.32 (2.1%) in CCSD(T) (on the 1 that gave a value). No scored case had Rh or Ir. The double hybrid ωB97M(2) can break down on Ni and Co complexes: it gives 4.0 eV for Ni(CO)4 → Ni + 4 CO, over twice CCSD(T)'s 1.9. No scored case had Co.", "enthalpy_at_25_°C_eV": {"ωB97M-V": -0.19, "ωB97M(2)": 0.18}}}, "doses": [{"dose": "Co(iPr-amd)2", "sum": "Co(iPr-amd)2(g) + 4 Si* → CoSi2(s) + 2 SiN(C(CH3)(NCH(CH3)2))(CH(CH3)2)*", "steps": [{"step": "Co(iPr-amd)2(g) → Co(iPr-amd)2*", "rev-vdW-DF2": [-2.75, 0.0, 3.6, 3.6, 3.6], "r²SCAN+rVV10": [-2.38, 0.0, 3.6, 3.6, 3.6], "optB88-vdW": [-2.88, 0.0, 3.6, 3.6, 3.6], "RPBE": [0.94, 0.94, -16.7, -14.8, -13.4]}, {"step": "Co(iPr-amd)2* → Co(iPr-amd)* + iPr-amd*", "note": "Its top is the highest of several saddles. In DFT further bonds parted beyond its top.", "rev-vdW-DF2": [-3.17, 0.55, 7.4, 8.4, 9.0], "r²SCAN+rVV10": [-3.31, 0.33, 9.7, 10.2, 10.6], "optB88-vdW": [-2.94, 0.47, 8.2, 9.0, 9.6], "RPBE": [-3.39, 0.47, 8.2, 9.0, 9.6], "bonds_at_the_saddle": "Co–N 3.02 Å", "log10_prefactor": 13.1}, {"step": "Co(iPr-amd)* → Co* + iPr-amd*", "rev-vdW-DF2": [-0.39, 0.38, 8.5, 9.1, 9.6], "r²SCAN+rVV10": [-0.41, 0.37, 8.6, 9.2, 9.7], "optB88-vdW": [-0.41, 0.4, 8.3, 9.0, 9.5], "RPBE": [-0.44, 0.56, 6.6, 7.5, 8.2], "bonds_at_the_saddle": "Co–N 2.32 Å", "log10_prefactor": 12.5}, {"step": "iPr-amd* + Si* → SiN(C(CH3)(NCH(CH3)2))(CH(CH3)2)*", "times": "2", "rev-vdW-DF2": [-0.33, 0.6, 6.8, 7.8, 8.6], "r²SCAN+rVV10": [-0.32, 0.78, 4.8, 6.2, 7.2], "optB88-vdW": [-0.23, 0.7, 5.7, 6.9, 7.8], "RPBE": [-0.54, 0.48, 8.0, 8.8, 9.4], "bonds_at_the_saddle": "N–Si 2.31 Å", "log10_prefactor": 13.1}, {"step": "Co* → Co(s)", "reaction_energy_eV": {"rev-vdW-DF2": 1.18, "r²SCAN+rVV10": 1.08, "optB88-vdW": 1.07, "RPBE": 1.26}}, {"step": "1/2 Co(s) + Si* → 1/2 CoSi2(s)", "times": "2", "reaction_energy_eV": {"rev-vdW-DF2": -0.68, "r²SCAN+rVV10": -0.55, "optB88-vdW": -0.61, "RPBE": -0.56}}]}, {"dose": "SiH3Cl", "sum": "2 SiN(C(CH3)(NCH(CH3)2))(CH(CH3)2)* + 4 SiH3Cl(g) → 2 HiPr-amd(g) + 2 SiCl2(g) + 5 H2(g) + 4 Si*", "steps": [{"step": "SiN(C(CH3)(NCH(CH3)2))(CH(CH3)2)* → iPr-amd* + Si*", "times": "2", "rev-vdW-DF2": [0.33, 0.93, 3.3, 5.0, 6.2], "r²SCAN+rVV10": [0.32, 1.1, 1.5, 3.5, 4.9], "optB88-vdW": [0.23, 0.93, 3.3, 5.0, 6.2], "RPBE": [0.54, 1.03, 2.3, 4.1, 5.4], "bonds_at_the_saddle": "N–Si 2.31 Å", "log10_prefactor": 13.2}, {"step": "SiH3Cl(g) → SiH3Cl*", "times": "4", "rev-vdW-DF2": [-0.44, 0.0, 5.0, 5.0, 4.9], "r²SCAN+rVV10": [-0.51, 0.0, 5.0, 5.0, 4.9], "optB88-vdW": [-0.49, 0.0, 5.0, 5.0, 4.9], "RPBE": [0.16, 0.16, 0.3, 0.9, 1.3]}, {"step": "SiH3Cl* → SiH2Cl* + H*, with no saddle by assumption", "times": "4", "note": "Many starts of SiH3Cl* fell apart as they relaxed on the learned potential PET-MAD, so the simulation lets it split and rejoin with no saddle, beside any path that has one. DFT didn't test that.", "reaction_energy_eV": {"rev-vdW-DF2": -0.92, "r²SCAN+rVV10": -1.23, "optB88-vdW": -0.77, "RPBE": -0.81}}, {"step": "SiH2Cl* → SiHCl* + H*", "times": "4", "rev-vdW-DF2": [0.05, 0.11, 12.4, 12.6, 12.7], "r²SCAN+rVV10": [0.01, 0.17, 11.8, 12.1, 12.3], "optB88-vdW": [0.07, 0.11, 12.4, 12.6, 12.7], "RPBE": [0.03, 0.05, 13.0, 13.1, 13.1], "bonds_at_the_saddle": "Si–H 2.24 Å", "log10_prefactor": 13.6}, {"step": "SiHCl* → SiCl* + H*", "times": "4", "rev-vdW-DF2": [-0.46, 0.03, 13.0, 13.0, 13.0], "r²SCAN+rVV10": [-0.69, 0.0, 13.0, 13.1, 13.1], "optB88-vdW": [-0.3, 0.14, 11.8, 12.0, 12.2], "RPBE": [-0.51, 0.0, 13.0, 13.1, 13.1], "bonds_at_the_saddle": "Si–H 2.16 Å", "log10_prefactor": 13.3}, {"step": "iPr-amd* + H* → HiPr-amd*", "times": "2", "rev-vdW-DF2": [0.16, 0.88, 3.8, 5.4, 6.5], "r²SCAN+rVV10": [0.2, 0.97, 2.8, 4.6, 5.8], "optB88-vdW": [0.15, 0.92, 3.3, 5.0, 6.2], "RPBE": [0.36, 0.86, 4.0, 5.6, 6.7], "bonds_at_the_saddle": "N–H 1.37 Å", "log10_prefactor": 13.1}, {"step": "HiPr-amd* → HiPr-amd(g)", "times": "2", "rev-vdW-DF2": [1.73, 1.73, 2.6, 5.7, 7.8], "r²SCAN+rVV10": [2.03, 2.03, -0.7, 3.0, 5.5], "optB88-vdW": [1.84, 1.84, 1.4, 4.7, 7.0], "RPBE": [-0.37, 0.0, 13.0, 13.1, 13.1], "log10_prefactor": 20.9}, {"step": "SiCl* → Cl* + Si*", "times": "2", "rev-vdW-DF2": [0.43, 0.95, 2.8, 4.5, 5.8], "r²SCAN+rVV10": [0.47, 1.23, -0.3, 2.0, 3.6], "optB88-vdW": [0.31, 0.86, 3.8, 5.4, 6.5], "RPBE": [0.6, 1.21, 0.0, 2.2, 3.8], "bonds_at_the_saddle": "Si–Cl 2.77 Å", "log10_prefactor": 12.9}, {"step": "SiCl* + Cl* → SiCl2*", "times": "2", "rev-vdW-DF2": [0.48, 0.82, 4.3, 5.8, 6.9], "r²SCAN+rVV10": [0.7, 1.01, 2.3, 4.2, 5.5], "optB88-vdW": [0.32, 0.79, 4.6, 6.1, 7.1], "RPBE": [0.48, 0.82, 4.3, 5.8, 6.9], "bonds_at_the_saddle": "Si–Cl 2.61 Å", "log10_prefactor": 13.1}, {"step": "SiCl2* → SiCl2(g)", "times": "2", "rev-vdW-DF2": [2.17, 2.17, -5.4, -1.6, 1.0], "r²SCAN+rVV10": [2.61, 2.61, -10.1, -5.4, -2.2], "optB88-vdW": [2.15, 2.15, -5.2, -1.4, 1.2], "RPBE": [1.51, 1.51, 1.6, 4.2, 6.0], "log10_prefactor": 17.5}, {"step": "2 H* → H2*", "times": "5", "rev-vdW-DF2": [0.13, 0.34, 10.7, 11.4, 11.8], "r²SCAN+rVV10": [0.29, 0.49, 9.2, 10.1, 10.7], "optB88-vdW": [0.09, 0.34, 10.7, 11.4, 11.8], "RPBE": [0.07, 0.31, 11.1, 11.7, 12.1], "bonds_at_the_saddle": "H–H 1.38 Å", "log10_prefactor": 14.4}, {"step": "H2* → H2(g)", "times": "5", "rev-vdW-DF2": [0.39, 0.39, 11.3, 11.8, 12.2], "r²SCAN+rVV10": [0.52, 0.52, 9.9, 10.7, 11.2], "optB88-vdW": [0.36, 0.36, 11.6, 12.1, 12.4], "RPBE": [0.22, 0.22, 13.0, 13.1, 13.1], "log10_prefactor": 15.3}]}]}, "competing_reactions": {"fastest_steps_of_each_reactant_and_ligand": {"Co(iPr-amd)2*": [{"step": "Co(iPr-amd)2* → Co(iPr-amd)* + iPr-amd*", "values": "as above"}, {"step": "Co(iPr-amd)2* + H* → Co(iPr-amd)* + HiPr-amd*", "note": "Its top is the highest of several saddles.", "rev-vdW-DF2": [-3.0, 0.59, 7.1, 8.1, 8.9], "r²SCAN+rVV10": [-3.11, 0.73, 5.7, 6.9, 7.8], "optB88-vdW": [-2.78, 0.62, 6.8, 7.9, 8.6], "RPBE": [-3.03, 0.63, 6.8, 7.8, 8.6], "bonds_at_the_saddle": "Co–N 1.96 Å, N–H 1.52 Å", "log10_prefactor": 13.3}, {"step": "Co(iPr-amd)2* → Co(CH3CH(CH3)NC(CH2)NCH(CH3)CH3)(iPr-amd)* + H*", "rev-vdW-DF2": [-0.19, 0.56, 7.1, 8.0, 8.5], "r²SCAN+rVV10": [-0.34, 0.2, 11.0, 11.1, 11.2], "optB88-vdW": [-0.14, 0.57, 7.0, 7.8, 8.4], "RPBE": [-0.18, 0.8, 4.5, 5.8, 6.7], "bonds_at_the_saddle": "C–H 1.48 Å", "log10_prefactor": 12.9}, {"step": "Co(iPr-amd)2* → Co(iPr-amd)2(g)", "rev-vdW-DF2": [2.75, 2.75, -6.0, -1.0, 2.5], "r²SCAN+rVV10": [2.38, 2.38, -2.1, 2.2, 5.2], "optB88-vdW": [2.88, 2.88, -7.4, -2.1, 1.5], "RPBE": [-0.94, 0.0, 13.0, 13.1, 13.1], "log10_prefactor": 23.2}], "SiH3Cl*": [{"step": "SiH3Cl* → SiH3Cl(g)", "rev-vdW-DF2": [0.44, 0.44, 11.3, 11.9, 12.3], "r²SCAN+rVV10": [0.51, 0.51, 10.5, 11.3, 11.7], "optB88-vdW": [0.49, 0.49, 10.8, 11.5, 11.9], "RPBE": [-0.16, 0.0, 13.0, 13.1, 13.1], "log10_prefactor": 15.7}, {"step": "SiH3Cl* → SiH2Cl* + H*", "rev-vdW-DF2": [-0.92, 0.06, 11.6, 11.6, 11.7], "r²SCAN+rVV10": [-1.23, 0.08, 11.4, 11.5, 11.5], "optB88-vdW": [-0.77, 0.05, 11.7, 11.7, 11.8], "RPBE": [-0.81, 0.05, 11.7, 11.7, 11.8], "bonds_at_the_saddle": "Si–H 1.51 Å", "log10_prefactor": 12.2}, {"step": "SiH3Cl* → SiH3* + Cl*", "rev-vdW-DF2": [-0.94, 0.48, 7.8, 8.7, 9.3], "r²SCAN+rVV10": [-1.18, 0.43, 8.3, 9.1, 9.6], "optB88-vdW": [-0.81, 0.56, 7.0, 8.0, 8.7], "RPBE": [-0.76, 0.65, 6.0, 7.2, 8.0], "bonds_at_the_saddle": "Si–Cl 2.19 Å", "log10_prefactor": 12.9}], "iPr-amd*": [{"step": "iPr-amd* → CH3CH(CH3)NCCH3* + CH3CH(CH3)N*", "rev-vdW-DF2": [-1.03, 0.7, 5.8, 7.0, 7.8], "r²SCAN+rVV10": [-1.13, 0.62, 6.7, 7.7, 8.4], "optB88-vdW": [-1.13, 0.71, 5.7, 6.9, 7.7], "RPBE": [-1.1, 0.91, 3.5, 5.1, 6.2], "bonds_at_the_saddle": "C–N 1.94 Å", "log10_prefactor": 13.1}, {"step": "iPr-amd* → CH3CH(CH3)NC(CH2)NCH(CH3)CH3* + H*", "rev-vdW-DF2": [0.39, 1.01, 3.8, 5.3, 6.4], "r²SCAN+rVV10": [0.19, 0.97, 4.2, 5.6, 6.6], "optB88-vdW": [0.49, 1.18, 2.0, 3.8, 5.1], "RPBE": [0.95, 1.54, -1.8, 0.7, 2.4], "bonds_at_the_saddle": "C–H 1.58 Å", "log10_prefactor": 14.2}]}, "the_precursor_alone": {"about": "One dose and purge of the precursor on the clean face at 400 °C, in rev-vdW-DF2's simulation.", "gases_given_off_less_taken_up_per_nm2": {"H2(g)": 13, "HCN(g)": 2.0, "Co(iPr-amd)2(g)": -1.1, "C2H2(g)": 0.29}, "left_on_each_nm2": {"Si*": 6.9, "Co*": 3.9, "CHCC*": 2.9, "CHC(CH)N*": 1.9, "N*": 0.3, "SiN(C(CH3)(NCH(CH3)2))(CH(CH3)2)*": 0.12}, "one_of_its_routes": "Co(iPr-amd)2(g) → Co* + 3 CHC(CH)N* + HCN(g) + 2 CHCC* + 25/2 H2(g)", "steps": [{"step": "Co(iPr-amd)2(g) → Co(iPr-amd)2*", "values": "as above"}, {"step": "Co(iPr-amd)2* → Co(CH3CH(CH3)NC(CH2)NCH(CH3)CH3)(iPr-amd)* + H*", "values": "as above"}, {"step": "Co(CH3CH(CH3)NC(CH2)NCH(CH3)CH3)(iPr-amd)* → Co(iPr-amd)* + CH3CH(CH3)NC(CH2)NCH(CH3)CH3*", "note": "Its lowest proposed path had no saddle. Any further barrier is the height of a pose on that path over the lowest one.", "rev-vdW-DF2": [-2.59, 0.15, 11.0, 11.4, 11.6], "r²SCAN+rVV10": [-2.78, 0.0, 13.0, 13.1, 13.1], "optB88-vdW": [-2.3, 0.19, 10.6, 11.0, 11.3], "RPBE": [-2.26, 0.45, 7.8, 8.7, 9.4], "log10_prefactor": 12.7}, {"step": "Co(iPr-amd)* → Co* + iPr-amd*", "values": "as above"}, {"step": "CH3CH(CH3)NC(CH2)NCH(CH3)CH3* → CH3CH(CH3)NC(CH)NCH(CH3)CH3* + H*", "rev-vdW-DF2": [-0.13, 0.69, 7.4, 8.4, 9.1], "r²SCAN+rVV10": [-0.27, 0.7, 7.3, 8.4, 9.1], "optB88-vdW": [-0.05, 0.8, 6.3, 7.5, 8.4], "RPBE": [-0.04, 0.78, 6.5, 7.7, 8.5], "bonds_at_the_saddle": "C–H 1.75 Å", "log10_prefactor": 14.5}, {"step": "iPr-amd* → CH3CH(CH3)NCCH3* + CH3CH(CH3)N*", "values": "as above"}, {"step": "CH3CH(CH3)NC(CH)NCH(CH3)CH3* → CH3CH(CH3)NC(C)NCH(CH3)CH3* + H*", "rev-vdW-DF2": [-0.02, 0.39, 9.9, 10.5, 10.9], "r²SCAN+rVV10": [-0.07, 0.43, 9.5, 10.2, 10.7], "optB88-vdW": [-0.02, 0.42, 9.6, 10.3, 10.7], "RPBE": [-0.03, 0.43, 9.5, 10.2, 10.7], "bonds_at_the_saddle": "C–H 1.72 Å", "log10_prefactor": 14.0}, {"step": "CH3CH(CH3)NC(C)NCH(CH3)CH3* → CH3CH(CH3)NCC* + CH3CH(CH3)N*", "rev-vdW-DF2": [0.1, 0.75, 5.7, 7.1, 8.0], "r²SCAN+rVV10": [0.14, 0.77, 5.6, 6.9, 7.9], "optB88-vdW": [-0.04, 0.68, 6.5, 7.7, 8.6], "RPBE": [-0.18, 0.68, 6.6, 7.8, 8.6], "bonds_at_the_saddle": "C–N 2.14 Å", "log10_prefactor": 13.7}, {"step": "CH3CH(CH3)NCCH3* → CH3CH(CH2)NCCH3* + H*", "rev-vdW-DF2": [0.25, 0.86, 4.8, 6.2, 7.2], "r²SCAN+rVV10": [0.1, 0.82, 5.2, 6.5, 7.5], "optB88-vdW": [0.34, 0.96, 3.7, 5.3, 6.4], "RPBE": [0.44, 1.01, 3.2, 4.9, 6.1], "bonds_at_the_saddle": "C–H 1.59 Å", "log10_prefactor": 13.7}, {"step": "CH3CH(CH2)NCCH3* → CH3C(CH2)NCCH3* + H*", "rev-vdW-DF2": [0.32, 0.91, 4.5, 5.9, 6.9], "r²SCAN+rVV10": [0.3, 0.96, 3.9, 5.4, 6.5], "optB88-vdW": [0.33, 0.98, 3.7, 5.3, 6.3], "RPBE": [0.48, 1.15, 1.9, 3.8, 5.1], "bonds_at_the_saddle": "C–H 1.49 Å", "log10_prefactor": 13.9}, {"step": "CH3C(CH2)NCCH3* → CH3CNC(CH2)CH2* + H*", "rev-vdW-DF2": [0.1, 0.63, 7.8, 8.7, 9.4], "r²SCAN+rVV10": [-0.12, 0.45, 9.8, 10.4, 10.8], "optB88-vdW": [0.21, 0.82, 5.8, 7.1, 8.0], "RPBE": [0.32, 0.81, 5.9, 7.2, 8.1], "bonds_at_the_saddle": "C–H 1.48 Å", "log10_prefactor": 14.3}, {"step": "CH3CNC(CH2)CH2* → CH2C(CH2)NCCH2* + H*", "rev-vdW-DF2": [0.21, 0.58, 7.2, 8.2, 8.8], "r²SCAN+rVV10": [0.06, 0.51, 8.0, 8.8, 9.4], "optB88-vdW": [0.31, 0.68, 6.2, 7.3, 8.1], "RPBE": [0.33, 0.8, 4.9, 6.3, 7.2], "bonds_at_the_saddle": "C–H 1.54 Å", "log10_prefactor": 13.3}, {"step": "CH2C(CH2)NCCH2* → CH2CNCCH2* + CH2*", "rev-vdW-DF2": [-0.09, 1.37, -0.5, 2.0, 3.7], "r²SCAN+rVV10": [-0.14, 1.38, -0.6, 1.9, 3.6], "optB88-vdW": [-0.13, 1.43, -1.1, 1.5, 3.2], "RPBE": [-0.11, 1.42, -1.0, 1.5, 3.3], "bonds_at_the_saddle": "C–C 2.17 Å", "log10_prefactor": 14.0}, {"step": "CH3CH(CH3)NCC* → CH3CH(CH3)N* + C2*", "rev-vdW-DF2": [-0.35, 0.59, 7.5, 8.5, 9.3], "r²SCAN+rVV10": [-0.57, 0.56, 7.8, 8.8, 9.5], "optB88-vdW": [-0.42, 0.61, 7.3, 8.4, 9.2], "RPBE": [-0.5, 0.54, 8.1, 9.0, 9.7], "bonds_at_the_saddle": "C–N 1.92 Å", "log10_prefactor": 13.8}, {"step": "CH2CNCCH2* → CH2CNCCH* + H*", "rev-vdW-DF2": [0.51, 0.89, 4.6, 6.0, 7.1], "r²SCAN+rVV10": [0.38, 0.85, 5.0, 6.3, 7.3], "optB88-vdW": [0.57, 0.98, 3.6, 5.2, 6.4], "RPBE": [0.66, 1.04, 3.0, 4.7, 5.9], "bonds_at_the_saddle": "C–H 1.71 Å", "log10_prefactor": 13.8}, {"step": "CH3CH(CH3)N* → CH3CH(CH2)N* + H*", "times": "3", "rev-vdW-DF2": [0.39, 1.16, 1.3, 3.3, 4.6], "r²SCAN+rVV10": [0.17, 1.17, 1.1, 3.1, 4.5], "optB88-vdW": [0.52, 1.25, 0.3, 2.4, 3.9], "RPBE": [0.69, 1.32, -0.4, 1.8, 3.4], "bonds_at_the_saddle": "C–H 1.62 Å", "log10_prefactor": 13.4}, {"step": "CH3CH(CH2)N* → CH3CH(CH)N* + H*", "times": "3", "rev-vdW-DF2": [0.05, 0.44, 9.5, 10.1, 10.6], "r²SCAN+rVV10": [0.04, 0.47, 9.1, 9.8, 10.4], "optB88-vdW": [0.02, 0.46, 9.2, 9.9, 10.4], "RPBE": [0.14, 0.49, 8.9, 9.7, 10.2], "bonds_at_the_saddle": "C–H 1.79 Å", "log10_prefactor": 14.0}, {"step": "CH3CH(CH)N* → CH3C(CH)N* + H*", "times": "3", "rev-vdW-DF2": [-0.01, 0.7, 7.6, 8.6, 9.3], "r²SCAN+rVV10": [-0.18, 0.65, 8.0, 9.0, 9.7], "optB88-vdW": [0.06, 0.8, 6.5, 7.7, 8.6], "RPBE": [-0.01, 0.7, 7.5, 8.5, 9.3], "bonds_at_the_saddle": "C–H 1.48 Å", "log10_prefactor": 14.7}, {"step": "CH2CNCCH* → CHCN* + CH2C*", "rev-vdW-DF2": [0.34, 1.58, -2.3, 0.6, 2.6], "r²SCAN+rVV10": [0.32, 1.62, -2.7, 0.3, 2.4], "optB88-vdW": [0.16, 1.48, -1.2, 1.5, 3.4], "RPBE": [0.11, 1.25, 1.3, 3.5, 5.1], "bonds_at_the_saddle": "N–C 2.24 Å", "log10_prefactor": 14.5}, {"step": "CH3C(CH)N* → CH2C(CH)N* + H*", "times": "3", "rev-vdW-DF2": [0.02, 0.98, 3.6, 5.2, 6.3], "r²SCAN+rVV10": [-0.2, 1.01, 3.3, 4.9, 6.1], "optB88-vdW": [0.13, 1.01, 3.3, 4.9, 6.0], "RPBE": [0.29, 1.11, 2.3, 4.1, 5.3], "bonds_at_the_saddle": "C–H 1.74 Å", "log10_prefactor": 13.8}, {"step": "CH2C(CH)N* → CHC(CH)N* + H*", "times": "3", "rev-vdW-DF2": [0.32, 0.62, 7.8, 8.8, 9.5], "r²SCAN+rVV10": [0.28, 0.67, 7.3, 8.4, 9.1], "optB88-vdW": [0.33, 0.66, 7.4, 8.4, 9.2], "RPBE": [0.36, 0.68, 7.2, 8.3, 9.1], "bonds_at_the_saddle": "C–H 1.82 Å", "log10_prefactor": 14.2}, {"step": "CHCN* → CN* + CH*", "rev-vdW-DF2": [0.31, 1.22, 0.4, 2.6, 4.1], "r²SCAN+rVV10": [0.13, 1.36, -1.1, 1.3, 3.1], "optB88-vdW": [0.3, 1.19, 0.7, 2.8, 4.3], "RPBE": [0.24, 1.2, 0.6, 2.7, 4.3], "bonds_at_the_saddle": "C–C 2.38 Å", "log10_prefactor": 13.3}, {"step": "CH2C* → CHC* + H*", "rev-vdW-DF2": [0.41, 1.16, 2.1, 4.0, 5.4], "r²SCAN+rVV10": [0.14, 0.96, 4.3, 5.8, 6.9], "optB88-vdW": [0.56, 1.36, 0.0, 2.3, 3.9], "RPBE": [0.53, 1.21, 1.6, 3.6, 5.1], "bonds_at_the_saddle": "C–H 1.55 Å", "log10_prefactor": 14.3}, {"step": "CHC* → C2* + H*", "rev-vdW-DF2": [0.43, 1.29, 0.8, 3.1, 4.6], "r²SCAN+rVV10": [0.31, 1.4, -0.4, 2.0, 3.7], "optB88-vdW": [0.41, 1.31, 0.6, 2.9, 4.5], "RPBE": [0.49, 1.3, 0.7, 2.9, 4.5], "bonds_at_the_saddle": "C–H 1.61 Å", "log10_prefactor": 14.4}, {"step": "CH2* → CH* + H*", "rev-vdW-DF2": [0.41, 1.3, 0.5, 2.7, 4.3], "r²SCAN+rVV10": [0.22, 1.42, -0.8, 1.7, 3.4], "optB88-vdW": [0.49, 1.29, 0.6, 2.8, 4.4], "RPBE": [0.45, 1.3, 0.5, 2.7, 4.3], "bonds_at_the_saddle": "C–H 1.68 Å", "log10_prefactor": 14.1}, {"step": "CN* + H* → HCN*", "rev-vdW-DF2": [-0.37, 0.52, 7.4, 8.3, 9.0], "r²SCAN+rVV10": [-0.22, 0.87, 3.7, 5.3, 6.4], "optB88-vdW": [-0.38, 0.52, 7.4, 8.3, 9.0], "RPBE": [-0.41, 0.55, 7.1, 8.1, 8.8], "bonds_at_the_saddle": "C–H 1.75 Å", "log10_prefactor": 12.9}, {"step": "HCN* → HCN(g)", "rev-vdW-DF2": [1.46, 1.46, 2.2, 4.8, 6.6], "r²SCAN+rVV10": [1.75, 1.75, -0.9, 2.2, 4.4], "optB88-vdW": [1.39, 1.39, 3.0, 5.4, 7.1], "RPBE": [0.78, 0.78, 9.4, 10.7, 11.7], "log10_prefactor": 17.6}, {"step": "C2* + CH* → CHCC*", "times": "2", "rev-vdW-DF2": [-0.5, 1.14, 1.1, 3.2, 4.7], "r²SCAN+rVV10": [-0.31, 1.44, -2.0, 0.6, 2.4], "optB88-vdW": [-0.46, 1.14, 1.2, 3.3, 4.7], "RPBE": [-0.43, 1.18, 0.7, 2.9, 4.4], "bonds_at_the_saddle": "C–C 2.26 Å", "log10_prefactor": 13.3}, {"step": "2 H* → H2*", "times": "25/2", "values": "as above"}, {"step": "H2* → H2(g)", "times": "25/2", "values": "as above"}]}, "by_thermodynamics": {"about": "Each reactant's most favourable overall reaction by itself or with the film, whatever its rate, among the calculated solids and this network's gases, by rev-vdW-DF2's free energy at 300 °C.", "Co(iPr-amd)2": {"reaction": "20 CoSi2(s) + Co(iPr-amd)2(g) → Si3N4(s) + 21 CoSi(s) + 16 SiC(s) + 17 H2(g)", "electronic energy, and free energy at 200, 300 and 400 °C with each gas at 1 bar, in eV": {"rev-vdW-DF2": [-10.47, -21.76, -23.35, -24.94], "r²SCAN+rVV10": [-9.68, -20.98, -22.57, -24.15], "optB88-vdW": [-11.3, -22.59, -24.18, -25.77], "RPBE": [-4.65, -15.94, -17.53, -19.12]}, "agreement": "The functionals agree on the sign at 300 °C, where they differ by up to 6.65 eV, or 30% of its mean size."}, "SiH3Cl": {"reaction": "SiH3Cl(g) → 3/4 Si(s) + 1/4 SiCl4(g) + 3/2 H2(g)", "electronic energy, and free energy at 200, 300 and 400 °C with each gas at 1 bar, in eV": {"rev-vdW-DF2": [-0.21, -0.53, -0.59, -0.65], "r²SCAN+rVV10": [-0.18, -0.5, -0.56, -0.62], "optB88-vdW": [-0.17, -0.5, -0.56, -0.62], "RPBE": [-0.01, -0.33, -0.39, -0.45]}, "agreement": "The functionals agree on the sign at 300 °C, where they differ by up to 0.20 eV, or 38% of its mean size."}}, "decomposition_in_the_gas": {"method": "Single points in Gaussian bases in our DFT code, on PBE0-D3(BJ) structures, for the single steps that a search with the learned potential OrbMol-v2 found likeliest. Saddles have transition-state theory's rates, and bonds that break without one a ceiling, from rejoining at every collision. The rates are for 10 Pa of the vapour in 100 Pa of N2, and are forward ones alone, so less is lost where the products rejoin. Surfaces, chains and routes of several steps aren't counted, and can be far faster. Against 5 measured rates of silanes' and aluminium alkyls' eliminations at high pressure, the rates were off by a mean factor of 18.1 in ωB97M-V, 19.8 in PBE0-D3(BJ) and 86.0 in r²SCAN-D4. As free-energy barriers, in ωB97M-V, 8 differences between them of over 0.2 eV (0.68 on average) were 29% off, and 100% had the right sign. So ωB97M-V missed our pass mark (tenfold, with differences under 50% off and 85% right in sign). No transition metal's rate was checked, nor the slowing at low pressure. These rates aren't in the simulation.", "Co(iPr-amd)2": {"fastest_at_400_°C": "Co(iPr-amd)2 → CoH(iPr-amd) + CH3CH(CH3)NC(CH3)NC(CH3)CH3", "log10 of the calculated channels' forward rate per second at 200, 300 and 400 °C": {"ωB97M-V": [-5.5, -2.3, 0.0], "PBE0-D3(BJ)": [-6.2, -1.9, 0.3], "r²SCAN-D4": [-5.7, -0.9, 1.3], "ωB97M(2)": [-6.5, -2.5, -0.1]}}, "SiH3Cl": {"fastest_at_400_°C": "SiH3Cl → SiHCl + H2", "log10 of the calculated channels' forward rate per second at 200, 300 and 400 °C": {"ωB97M-V": [-16.1, -11.2, -7.7], "PBE0-D3(BJ)": [-14.9, -10.2, -6.9], "r²SCAN-D4": [-14.4, -9.8, -6.6], "ωB97M(2)": [-17.2, -12.1, -8.5], "CCSD(T)": [-16.5, -11.5, -8.0]}}}}, "simulated_growth": {"about": "Simulated every 25 °C. Growth is the metal's atoms a nm² in the last cycle, and counts from 0.15. It's unlimited, as in chemical vapour deposition, if it's over 30 or if a dose of the precursor by itself still deposits over a quarter as much after 200 to 1,900 s of it, on the shared steps, which lack any traps or routes that this cycle's add. That deposit may then still be changing, by tenfold or more. What one reactant deposits otherwise is named at about that share, and etching is a net loss of the metal. Such rates assume an endless supply of gas. Self-limited growth needn't be saturated, since the cycle may clear the residues that stop a reactant by itself. A window is where growth is self-limited, the metal's share of the deposit is within 9 at.% of the film's, the precursor doesn't go on depositing with its residues, and no foreign solid is named. One is named only if it's favoured at the end of every dose (in unlimited growth, of the precursor's), among the elements and the incomplete set of compounds, nearly all binary, that were calculated. The face also has to hold over one atom a nm² of each of its foreign elements, even if only in whole ligands, so a solid may be favoured within a window too. Of several, the one that gains most for each of its atoms is named, though another may be more stable. All four functionals put every checked deposition from a halide, a carbonyl or RuO4 too far uphill, by about half of its enthalpy's mean size, so a lack of growth, or etching, may be false even where they agree.", "doubt": "As the precursor lands, a ligand already lets go of much of its hold on the metal, so its binding includes that, and its first barriers aren't those of the whole molecule. Whether a search finds such a form is partly chance, and can make similar precursors' binding differ by over 2 eV. The precursor's carbon has no sink in the model's main runs, so any that stays shuts the face, and limits the growth by assumption. A lack of deposition by the precursor alone, or a window's upper end, is therefore no sign that it's stable. In the other limit, if its carbon can also become graphite with no barrier, which may be too easy, the precursor alone first goes on depositing at 375 °C in rev-vdW-DF2. Only bare C atoms and chains become graphite, so any other fragments can jam the face, and delay that by over 100 K. Each functional takes free Co(iPr-amd)2 at its own lowest spin, with 1 unpaired electron in rev-vdW-DF2, but 3 in r²SCAN+rVV10 and 3 in RPBE. On the face they all began from rev-vdW-DF2's spin, so one that favours another may bind it too weakly, by up to several tenths of an eV. Near or below the simulated amounts of SiCl*, DFT's layers rebuild the face or react, so their saturation is unsure, and a real face may go on reacting.", "rev-vdW-DF2": {"outcomes": {"50 °C": "no growth of CoSi2, with solid SiC favoured", "75 to 125 °C": "no growth of CoSi2, with solid C favoured", "150 to 275 °C": "no growth of CoSi2, with solid SiC favoured", "300 to 350 °C": "no growth of CoSi2, with solid Si3N4 favoured", "375 to 650 °C": "no growth of CoSi2, with solid SiC favoured"}, "°C": [100, 150, 200, 250, 300, 350, 400], "Co in a cycle": [0, 0, 0, 0, 0, 0, 0], "Si in a cycle": [0, 0, 0, 0, 0, 0, 0], "Co from the precursor alone, with no sink for its carbon": [0, 0, 0, 0, 0, 0, 0], "Co from the precursor alone, if its residues can form solids, and its carbon graphite, with no barrier": [0, 0, 0, 0, 0, 0.015, 0.95], "still_changing_in_the_last_cycle": "100 °C", "C left in broken ligands by its first dose": [29, 27, 22, 21, 21, 19, 15], "at_400_°C_where_the_cycles_give_no_growth": {"left_on_each_nm2": {"Si*": 16, "CHCC*": 5.2, "C2*": 0.07}, "most_limiting_step": "The face is still slowly filling with C, of which the doses remove less than they bring."}}, "r²SCAN+rVV10": {"outcomes": {"50 °C": "no growth of CoSi2, with solid SiC favoured", "75 to 200 °C": "no growth of CoSi2, with solid C favoured", "225 to 325 °C": "no growth of CoSi2, with solid SiC favoured", "350 to 400 °C": "no growth of CoSi2, with solid Si3N4 favoured", "425 to 650 °C": "no growth of CoSi2, with solid SiC favoured"}, "°C": [100, 150, 200, 250, 300, 350, 400], "Co in a cycle": [0, 0, 0, 0, 0, 0, 0], "Si in a cycle": [0, 0, 0, 0, 0, 0, 0], "Co from the precursor alone, with no sink for its carbon": [0, 0, 0, 0, 0, 0, 0], "Co from the precursor alone, if its residues can form solids, and its carbon graphite, with no barrier": [0, 0, 0, 0, 0, 0, 0.041], "C left in broken ligands by its first dose": [15, 14, 13, 13, 14, 13, 14], "at_400_°C_where_the_cycles_give_no_growth": {"left_on_each_nm2": {"Si*": 16, "CHCC*": 3.8, "N*": 1.8, "CHC(CH)N*": 0.59}, "most_limiting_step": "CH* → C* + H*, in the dose and purge of SiH3Cl. Its barrier on the bare face is 1.88 eV. Made ten times faster both ways, it raises the growth a few cycles later from 6.9e-05 to 0.00025, the most of 33 tried that pile up no residue. Over the last 20 of 200 more cycles the mean growth is 0.00069 with that haste, and 0.00043 without."}}, "optB88-vdW": {"outcomes": {"50 to 150 °C": "no growth of CoSi2, with solid C favoured", "175 to 250 °C": "no growth of CoSi2, with solid SiC favoured", "275 to 325 °C": "no growth of CoSi2, with solid Si3N4 favoured", "350 to 650 °C": "no growth of CoSi2, with solid SiC favoured"}, "°C": [100, 150, 200, 250, 300, 350, 400], "Co in a cycle": [0, 0, 0, 0, 0, 0, 0], "Si in a cycle": [0, 0, 0, 0, 0, 0, 0], "Co from the precursor alone, with no sink for its carbon": [0, 0, 0, 0, -0.0059, 0, 0], "Co from the precursor alone, if its residues can form solids, and its carbon graphite, with no barrier": [0, 0, 0, 0, 0, 0.45, 2.4], "still_changing_in_the_last_cycle": "50 °C", "C left in broken ligands by its first dose": [29, 28, 27, 20, 24, 21, 17], "at_400_°C_where_the_cycles_give_no_growth": {"left_on_each_nm2": {"Si*": 15, "CHCC*": 5.2, "C2*": 0.12}, "most_limiting_step": "The face is still slowly filling with C, of which the doses remove less than they bring."}}, "RPBE": {"outcomes": {"50 to 650 °C": "no growth of CoSi2"}, "°C": [100, 150, 200, 250, 300, 350, 400], "Co in a cycle": [0, 0, 0, 0, 0, 0, 0], "Si in a cycle": [0.0077, 0.0078, 0, 0, 0, 0, 0], "Co from the precursor alone, with no sink for its carbon": [0, 0, 0, 0, 0, 0, "etches all within reach"], "Co from the precursor alone, if its residues can form solids, and its carbon graphite, with no barrier": [0, 0, 0, 0, 0, 0, 0], "still_changing_in_the_last_cycle": "100 and 150 °C", "C left in broken ligands by its first dose": [0, 0, 0, 0, 0, 0, 0], "at_400_°C_where_the_cycles_give_no_growth": {"left_on_each_nm2": {"Si*": 15}}}, "rev-vdW-DF2, if every adsorbate crowds every other": {"50 to 150 °C": "no growth of CoSi2, with solid C favoured", "175 to 425 °C": "no growth of CoSi2, with solid Si3N4 favoured", "450 °C": "no growth of CoSi2, with solid SiC favoured", "475 to 650 °C": "no growth of CoSi2"}, "rev-vdW-DF2, if a metal atom can join or leave the film with one halogen, as at a kink": {"50 °C": "no growth of CoSi2, with solid SiC favoured", "75 to 125 °C": "no growth of CoSi2, with solid C favoured", "150 to 275 °C": "no growth of CoSi2, with solid SiC favoured", "300 to 350 °C": "no growth of CoSi2, with solid Si3N4 favoured", "375 to 650 °C": "no growth of CoSi2, with solid SiC favoured"}}, "one_simulated_cycle": {"about": "Cycle 100 of rev-vdW-DF2's simulation at 400 °C, on each nm². Only the largest amounts are given.", "doses": [{"dose": "Co(iPr-amd)2", "gases_given_off_less_taken_up": {}, "left_after_its_purge": {"Si*": 16, "CHCC*": 5.2, "C2*": 0.07}, "change_in_solids": {}}, {"dose": "SiH3Cl", "gases_given_off_less_taken_up": {}, "left_after_its_purge": {"Si*": 16, "CHCC*": 5.2, "C2*": 0.07}, "change_in_solids": {}}]}, "simulated_window_up_to_400_°C": {"rev-vdW-DF2": "none", "r²SCAN+rVV10": "none", "optB88-vdW": "none", "RPBE": "none", "agreement": "No functional has one.", "rev-vdW-DF2, if every adsorbate crowds every other": "none", "rev-vdW-DF2, if a metal atom can join or leave the film with one halogen, as at a kink": "none"}}